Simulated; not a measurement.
{"formula": "CuSn(NH3)2(OH)6", "space_group": "P-1", "property": "Mössbauer parameters", "of": {"nucleus": "119Sn"}, "method": {"name": "r²SCAN+rVV10", "program": "dft", "known_error": "In our tests its isomer shifts missed 27 measured ones by 0.12 mm/s on average, and its splittings were typically a quarter off, and too large for tin(II)."}, "notes": ["The parameters are for atoms at rest. Velocities are for the γ ray of 23.87 keV. They are calculated without the U, on the structure and in the magnetic order that r²SCAN+U+rVV10 gave. The splitting has the sign of eQVzz, for the excited level's tabulated quadrupole moment Q of −132 mb (Stone, IAEA, INDC(NDS)-0833, 2021).", "The hyperfine field rests on the calculated magnetic order, leaves out its orbital and dipolar parts, and isn't given as a value. At Sb in Pd₂MnSb it was 15% too large (Phys. Rev. C 13, OSTI 7362589).", "The isomer shift is against CaSnO₃ or SnO₂, from the density at the nucleus by a straight line that is fitted to the measured shifts of 27 sites. How well it ranks similar crystals hasn't been tested.", "Spin–orbit coupling is left out, which can move the gradients at and beside Sn. In our tests it moved some heavy elements' by next to nothing, and Bi's in Bi₂Se₃ by over half.", "The gradients are those of the magnetic state, whose order, uneven filling of the orbitals or slight distortion can give a site a gradient or an asymmetry that the structure's symmetry forbids.", "The remaining notes are on the crystal's structure and ground state.", "In our tests on ten oxides and oxychlorides of divalent Cu, the gap in r²SCAN with a U missed measured ones by 0.4 eV on average, and was from 1.0 too narrow to 0.4 too wide.", "r²SCAN+U+rVV10 can choose the wrong magnetic order, or give one to a crystal that really has none."], "caution": "The crystal's structure or ground state is in some doubt; see the notes after the results.", "values": {"sites": {"Sn": {"isomer_shift_mm_per_s": 0.11, "quadrupole_splitting_mm_per_s": -0.49, "Vzz_1e21_V_per_m2": 5.74, "asymmetry": 0.34, "Vzz_axis": "at 79° to its shortest bond (to O)", "contact_hyperfine_field_T": null}}}, "structure": {"cell": {"a": 4.805, "b": 5.53, "c": 6.551, "alpha": 107.05, "beta": 91.71, "gamma": 93.3}, "sites": [["N", "2i", 0.2549, 0.3109, 0.0531], ["H", "2i", 0.1839, 0.4754, 0.1469], ["H", "2i", 0.2299, 0.6528, 0.6296], ["H", "2i", 0.2885, 0.3383, 0.907], ["H", "2i", 0.3983, 0.9756, 0.2485], ["H", "2i", 0.4261, 0.2945, 0.5438], ["H", "2i", 0.4431, 0.292, 0.1202], ["Cu", "1a", 0, 0, 0], ["Sn", "1b", 0, 0, 0.5], ["O", "2i", 0.2123, 0.8859, 0.2171], ["O", "2i", 0.2474, 0.3303, 0.6091], ["O", "2i", 0.2785, 0.8353, 0.6549]], "relaxed_in": "r²SCAN+U+rVV10 (U = 3 eV on Cu)", "starting_structure": "a measured one from the Crystallography Open Database"}, "ground_state": {"method": "r²SCAN+U+rVV10", "program": "dft", "energy_above_hull_meV_per_atom": 12, "magnetic_order": "antiferromagnetic"}, "notes_on_the_results": {"notes": ["At Sn the calculation gives a contact hyperfine field of size 1.8 T.", "By Löwdin's projections, Sn's valence shell holds 0.84 s and 1.43 p electrons, of which the p orbital along the axis of Vzz holds 0.47 electrons, and the two across it 0.48 each on average. These counts move charge from anions to cations, so they compare only between sites with like neighbours, and to about 0.03 electron. In our tests an imbalance of under 0.2 electron followed the gradient poorly. In a few test crystals an s electron was worth about +3.6 mm/s of shift, and a p electron −0.4.", "The remaining notes are on the crystal's structure and ground state.", "The lowest calculated mixture of competing phases rests on the fitted energy of Cu, with which that metal's compounds are usually off by 0.1 eV for each of its atoms, and seldom by over 0.3. Alloys and other metal-rich compounds of Cu are left out in r²SCAN+U+rVV10, and one of them might lower the mixture.", "The electrons with a U may settle in several states, and this is the lowest that a search found in this cell."]}, "run_times": {"this_property": ["r²SCAN+rVV10 single point, 3 runs (44 atoms, spin-polarised): from 26 s (30 k-points) to 74 s (120 k-points) on 16 vCPUs (AMD EPYC), summing to 2.7 min.", "r²SCAN+rVV10 single point with electric field gradients (44 atoms, 120 k-points, spin-polarised): 60 s on 16 vCPUs (AMD EPYC).", "Together these used 59 vCPU-minutes."]}}